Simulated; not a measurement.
{"series": "NH2NH* → NH2N* + H*, on the clean faces of conductors", "what_changes": "the face", "about": "These values are gathered from the members' own records, and the series may have further members that aren't given here. A pair of members is compared in the methods that have both. The methods disagree on it if two put it in opposite orders, each by more than any stated margin, and it's otherwise too close to tell if one is within that margin. Signs are counted likewise. A percentage is null where the mean size is within the margin. Agreement between methods doesn't show that they're right.", "quantities": [{"quantity": "the reaction's energy, in eV", "methods_and_checks": ["Plane-wave PAW DFT. rev-vdW-DF2 made the structures and vibrations, from starts that learned potentials proposed, and r²SCAN+rVV10, optB88-vdW and RPBE are single points on those structures. optB88-vdW is close kin to rev-vdW-DF2, so their agreement shows little, and RPBE has no dispersion, so it binds large fragments too weakly. A star marks what is adsorbed. Each fragment is alone in its cell on a clean face, where a film that grows is crowded and rough. Energies are electronic, with no zero-point energy unless they say so. Against 9 binding energies of H, O and small molecules on Ru, Rh and Ir, derived from measurements, the mean absolute error was 0.33 eV (29% of the mean size) in rev-vdW-DF2, 0.49 (43%) in r²SCAN+rVV10, 0.33 (29%) in optB88-vdW and 0.29 (25%) in RPBE. In rev-vdW-DF2, all of them were too strong. RPBE's error is mostly that of NH₃ and two alkanes, which it binds too weakly or not at all. In rev-vdW-DF2, 7 differences between them of over 0.2 eV (0.61 on average) were 25% off, and 100% had the right sign. So rev-vdW-DF2 missed our pass mark (0.2 eV and 25%, with differences under 50% off and 85% right in sign). Trends between faces are barely tested. No measured case had a halogen, a precursor or a large ligand, or was on Mo or a compound."], "members": [{"member": "Cu(111)", "rev-vdW-DF2": 0.61, "r²SCAN+rVV10": 0.63, "optB88-vdW": 0.64, "RPBE": 0.52}, {"member": "HfN(100)", "rev-vdW-DF2": 0.59, "r²SCAN+rVV10": 0.36, "optB88-vdW": 0.47, "RPBE": 0.57}, {"member": "Ir(100)", "rev-vdW-DF2": -0.11, "r²SCAN+rVV10": -0.12, "optB88-vdW": -0.09, "RPBE": -0.23}, {"member": "Ir(111)", "rev-vdW-DF2": 0.21, "r²SCAN+rVV10": 0.26, "optB88-vdW": 0.19, "RPBE": 0.08}, {"member": "Ir(211)", "rev-vdW-DF2": -0.36, "r²SCAN+rVV10": -0.37, "optB88-vdW": -0.35, "RPBE": -0.53}, {"member": "Mo(110)", "rev-vdW-DF2": -0.66, "r²SCAN+rVV10": -0.73, "optB88-vdW": -0.62, "RPBE": -0.6}, {"member": "Mo(111)", "rev-vdW-DF2": -0.33, "r²SCAN+rVV10": -0.33, "optB88-vdW": -0.27, "RPBE": -0.13}, {"member": "Mo(321)", "rev-vdW-DF2": -0.66, "r²SCAN+rVV10": -0.74, "optB88-vdW": -0.63, "RPBE": -0.6}, {"member": "Ni(111)", "rev-vdW-DF2": -0.19, "r²SCAN+rVV10": 0.06, "optB88-vdW": -0.15, "RPBE": -0.2}, {"member": "Pt(111)", "rev-vdW-DF2": 0.12, "r²SCAN+rVV10": 0.12, "optB88-vdW": 0.16, "RPBE": 0.04}, {"member": "Rh(100)", "rev-vdW-DF2": 0.0, "r²SCAN+rVV10": -0.02, "optB88-vdW": 0.04, "RPBE": -0.03}, {"member": "Rh(111)", "rev-vdW-DF2": -0.04, "r²SCAN+rVV10": -0.03, "optB88-vdW": -0.01, "RPBE": -0.14}, {"member": "Rh(211)", "rev-vdW-DF2": 0.0, "r²SCAN+rVV10": 0.02, "optB88-vdW": 0.01, "RPBE": -0.1}, {"member": "Ru(0001)", "rev-vdW-DF2": -0.19, "r²SCAN+rVV10": -0.27, "optB88-vdW": -0.12, "RPBE": -0.12}, {"member": "Ru(10-11)", "rev-vdW-DF2": -0.09, "r²SCAN+rVV10": -0.13, "optB88-vdW": -0.05, "RPBE": -0.08}, {"member": "Ru(10-15)", "rev-vdW-DF2": -0.16, "r²SCAN+rVV10": -0.21, "optB88-vdW": -0.12, "RPBE": 0.03}, {"member": "TiN(100)", "rev-vdW-DF2": 1.18, "r²SCAN+rVV10": 1.05, "optB88-vdW": 1.07, "RPBE": 1.12}, {"member": "W(110)", "rev-vdW-DF2": -0.66, "r²SCAN+rVV10": -0.81, "optB88-vdW": -0.61, "RPBE": -0.63}, {"member": "β-Mo₂N(001)", "rev-vdW-DF2": -0.12, "r²SCAN+rVV10": -0.05, "optB88-vdW": -0.04, "RPBE": -0.02}, {"member": "ε-TaN(10-11)", "rev-vdW-DF2": -0.8, "r²SCAN+rVV10": -0.84, "optB88-vdW": -0.84, "RPBE": -0.87}], "agreement": {"margin": 0.05, "all methods but RPBE": {"on_each_member's_sign": {"agree": 14, "disagree": 1, "too_close_to_tell": 5}, "on_each_pair's_order": {"agree": 161, "disagree": 5, "too_close_to_tell": 24}}, "all methods": {"on_each_member's_sign": {"agree": 12, "disagree": 1, "too_close_to_tell": 7}, "on_each_pair's_order": {"agree": 144, "disagree": 18, "too_close_to_tell": 28}}, "r²SCAN+rVV10 against rev-vdW-DF2": {"on_each_member's_sign": {"agree": 15, "disagree": 1, "too_close_to_tell": 4}, "on_each_pair's_order": {"agree": 164, "disagree": 5, "too_close_to_tell": 21}, "mean_difference": -0.0245, "mean_absolute_difference_as_percent_of_the_mean_size": 18.8, "mean_absolute_difference_in_changes_between_members_as_percent_of_their_mean_size": 19.4}, "optB88-vdW against rev-vdW-DF2": {"on_each_member's_sign": {"agree": 15, "disagree": 0, "too_close_to_tell": 5}, "on_each_pair's_order": {"agree": 169, "disagree": 0, "too_close_to_tell": 21}, "mean_difference": 0.017, "mean_absolute_difference_as_percent_of_the_mean_size": 13.0, "mean_absolute_difference_in_changes_between_members_as_percent_of_their_mean_size": 10.1}, "RPBE against rev-vdW-DF2": {"on_each_member's_sign": {"agree": 14, "disagree": 0, "too_close_to_tell": 6}, "on_each_pair's_order": {"agree": 150, "disagree": 9, "too_close_to_tell": 31}, "mean_difference": -0.013, "mean_absolute_difference_as_percent_of_the_mean_size": 24.0, "mean_absolute_difference_in_changes_between_members_as_percent_of_their_mean_size": 22.5}}}, {"quantity": "the barrier, as the rise from the reactants to the highest of them, the top and the products, in eV", "methods_and_checks": ["Plane-wave PAW DFT. rev-vdW-DF2 made the structures and vibrations, from starts that learned potentials proposed, and r²SCAN+rVV10, optB88-vdW and RPBE are single points on those structures. optB88-vdW is close kin to rev-vdW-DF2, so their agreement shows little, and RPBE has no dispersion, so it binds large fragments too weakly. A star marks what is adsorbed. Each fragment is alone in its cell on a clean face, where a film that grows is crowded and rough. Energies are electronic, with no zero-point energy unless they say so. Against 15 barriers of small molecules on Ru, Rh, Ir and NiAl, derived from measurements (three are those of functionals that match molecular beams, one of them RPBE), the mean absolute error was 0.41 eV (46% of the mean size) in rev-vdW-DF2, 0.50 (55%) in r²SCAN+rVV10, 0.35 (39%) in optB88-vdW and 0.16 (18%) in RPBE. On average rev-vdW-DF2 put the 7 from the gas 0.56 eV (77%) too low, the 5 splittings on the surface 0.29 eV (31%) too low and the 3 recombinations 0.28 eV (22%) too high. In rev-vdW-DF2, 29 differences between them of over 0.2 eV (0.87 on average) were 58% off, and 86% had the right sign. So rev-vdW-DF2 missed our pass mark (0.2 eV and 25%, with differences under 50% off and 85% right in sign). RPBE met it. Trends between faces are barely tested. No measured case had a halogen, a precursor or a large ligand, or was on Mo or a silicide."], "members": [{"member": "Cu(111)", "rev-vdW-DF2": 1.49, "r²SCAN+rVV10": 1.58, "optB88-vdW": 1.54, "RPBE": 1.42}, {"member": "HfN(100)", "rev-vdW-DF2": 1.8, "r²SCAN+rVV10": 1.8, "optB88-vdW": 1.8, "RPBE": 1.92}, {"member": "Ir(100)", "rev-vdW-DF2": 1.11, "r²SCAN+rVV10": 1.22, "optB88-vdW": 1.14, "RPBE": 0.99}, {"member": "Ir(111)", "rev-vdW-DF2": 1.26, "r²SCAN+rVV10": 1.32, "optB88-vdW": 1.28, "RPBE": 1.24}, {"member": "Ir(211)", "rev-vdW-DF2": 1.16, "r²SCAN+rVV10": 1.17, "optB88-vdW": 1.22, "RPBE": 1.11}, {"member": "Mo(110)", "rev-vdW-DF2": 1.02, "r²SCAN+rVV10": 1.06, "optB88-vdW": 1.08, "RPBE": 1.08}, {"member": "Mo(111)", "rev-vdW-DF2": 1.05, "r²SCAN+rVV10": 1.12, "optB88-vdW": 1.17, "RPBE": 1.25}, {"member": "Mo(321)", "rev-vdW-DF2": 0.85, "r²SCAN+rVV10": 0.89, "optB88-vdW": 0.95, "RPBE": 0.99}, {"member": "Ni(111)", "rev-vdW-DF2": 1.15, "r²SCAN+rVV10": 1.34, "optB88-vdW": 1.21, "RPBE": 1.07}, {"member": "Pt(111)", "rev-vdW-DF2": 1.3, "r²SCAN+rVV10": 1.36, "optB88-vdW": 1.35, "RPBE": 1.3}, {"member": "Rh(100)", "rev-vdW-DF2": 1.06, "r²SCAN+rVV10": 1.15, "optB88-vdW": 1.09, "RPBE": 0.94}, {"member": "Rh(111)", "rev-vdW-DF2": 1.24, "r²SCAN+rVV10": 1.29, "optB88-vdW": 1.28, "RPBE": 1.24}, {"member": "Rh(211)", "rev-vdW-DF2": 1.16, "r²SCAN+rVV10": 1.24, "optB88-vdW": 1.21, "RPBE": 1.09}, {"member": "Ru(0001)", "rev-vdW-DF2": 1.28, "r²SCAN+rVV10": 1.33, "optB88-vdW": 1.32, "RPBE": 1.3}, {"member": "Ru(10-11)", "rev-vdW-DF2": 1.31, "r²SCAN+rVV10": 1.39, "optB88-vdW": 1.33, "RPBE": 1.21}, {"member": "Ru(10-15)", "rev-vdW-DF2": 1.19, "r²SCAN+rVV10": 1.27, "optB88-vdW": 1.23, "RPBE": 1.08}, {"member": "TiN(100)", "rev-vdW-DF2": 1.49, "r²SCAN+rVV10": 1.52, "optB88-vdW": 1.54, "RPBE": 1.57}, {"member": "W(110)", "rev-vdW-DF2": 1.07, "r²SCAN+rVV10": 1.08, "optB88-vdW": 1.13, "RPBE": 1.12}, {"member": "β-Mo₂N(001)", "rev-vdW-DF2": 1.27, "r²SCAN+rVV10": 1.36, "optB88-vdW": 1.3, "RPBE": 1.34}, {"member": "ε-TaN(10-11)", "rev-vdW-DF2": 0.87, "r²SCAN+rVV10": 0.91, "optB88-vdW": 0.89, "RPBE": 0.81}], "agreement": {"margin": 0.05, "all methods but RPBE": {"on_each_member's_sign": {"agree": 20, "disagree": 0}, "on_each_pair's_order": {"agree": 142, "disagree": 0, "too_close_to_tell": 48}}, "all methods": {"on_each_member's_sign": {"agree": 20, "disagree": 0}, "on_each_pair's_order": {"agree": 125, "disagree": 11, "too_close_to_tell": 54}}, "r²SCAN+rVV10 against rev-vdW-DF2": {"on_each_member's_sign": {"agree": 20, "disagree": 0}, "on_each_pair's_order": {"agree": 146, "disagree": 0, "too_close_to_tell": 44}, "mean_difference": 0.0635, "mean_absolute_difference_as_percent_of_the_mean_size": 5.3, "mean_absolute_difference_in_changes_between_members_as_percent_of_their_mean_size": 19.1}, "optB88-vdW against rev-vdW-DF2": {"on_each_member's_sign": {"agree": 20, "disagree": 0}, "on_each_pair's_order": {"agree": 151, "disagree": 0, "too_close_to_tell": 39}, "mean_difference": 0.0465, "mean_absolute_difference_as_percent_of_the_mean_size": 3.9, "mean_absolute_difference_in_changes_between_members_as_percent_of_their_mean_size": 12.3}, "RPBE against rev-vdW-DF2": {"on_each_member's_sign": {"agree": 20, "disagree": 0}, "on_each_pair's_order": {"agree": 135, "disagree": 6, "too_close_to_tell": 49}, "mean_difference": -0.003, "mean_absolute_difference_as_percent_of_the_mean_size": 6.4, "mean_absolute_difference_in_changes_between_members_as_percent_of_their_mean_size": 45.1}}}]}